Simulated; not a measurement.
{"formula": "KCrO3F", "space_group": "P1", "property": "refractive index and optical absorption", "method": {"name": "r²SCAN by independent particles, moved to HSE06's gap, without excitons, local fields, phonons or spin–orbit coupling", "program": "dft", "known_error": "In our tests on 54 crystals with direct gaps over 1.2 eV, it missed the refractive index measured below the gap by 3% on average, while Abbe numbers were about a quarter too high, and absorption near the edge was often only half the measured."}, "notes": ["The chromate ion also absorbs light below this gap, by an excitation within the ion, so the gap is no edge of absorption. The onsets and the Abbe number are then too high, and the index too low.", "The onsets share the error of HSE06's gap. We have no test on chromates, and in our tests on 35 oxides of other early transition metals with wide gaps, HSE06 lay 1.0 eV above the measured edge of absorption on average.", "The remaining notes are on the crystal's structure and ground state.", "In a chromate or an alkali metal's vanadate, the gap in r²SCAN can be too wide, as four were by 15 to 23% in our tests."], "values": {"refractive_index_at_long_wavelengths": 1.81, "electronic_permittivity": 3.29, "refractive_index_at_589_nm": 1.87, "refractive_index_at_589_nm_by_polarisation": {"at 51° from b": 1.75, "at 20° from a": 1.87, "at 23° from c": 1.97}, "birefringence_at_long_wavelengths": 0.198, "birefringence_at_589_nm": 0.223, "abbe_number": 20, "onset_of_direct_absorption_at_1_per_μm_eV": 4.32, "onset_above_band_gap_eV": 0.03, "onset_of_direct_absorption_at_10_per_μm_eV": 4.42, "direct_absorption_at_589_nm_per_μm": 0, "efficiency_of_an_ideal_solar_cell_0.5_μm_thick_by_direct_absorption_percent": 0.0}, "measured": ["Measured on KCrO3F (tetragonal, I41/a): refractive index 1.644 (single crystal, along c)."], "structure": {"cell": {"a": 5.482, "b": 5.484, "c": 7.444, "alpha": 110.99, "beta": 111.3, "gamma": 90.01}, "sites": [["K", "1a", 0, 0, 0], ["K", "1a", 0.2511, 0.7514, 0.5], ["Cr", "1a", 0.4812, 0.4946, 0.9942], ["Cr", "1a", 0.7445, 0.2367, 0.4946], ["O", "1a", 0.3343, 0.4726, 0.1395], ["O", "1a", 0.3163, 0.6427, 0.8492], ["O", "1a", 0.4514, 0.0787, 0.3529], ["O", "1a", 0.5169, 0.2077, 0.8562], ["O", "1a", 0.8905, 0.2762, 0.3537], ["O", "1a", 0.9099, 0.0812, 0.633], ["F", "1a", 0.7171, 0.5531, 0.657], ["F", "1a", 0.7998, 0.682, 0.1487]], "relaxed_in": "r²SCAN", "starting_structure": "a calculated one from the Materials Project"}, "ground_state": {"method": "r²SCAN", "program": "dft", "energy_above_hull_meV_per_atom": 0, "magnetic_order": "none"}, "notes_on_the_results": {"notes": ["Every transition is moved up by 1.26 eV, which makes the least direct gap 4.30 eV, as in HSE06. That is also its band gap, to within 0.02 eV.", "The transition across r²SCAN's least direct gap, at Γ, is weak: its Kane energy 2|p|²/m is 0.04 eV, as a mean over polarisations. No transition at that point up to 3.0 eV higher has a mean Kane energy of 1 eV.", "The polarisations' onsets lie close together: their spread, from where one reaches 1 per μm to where all do, is 0.06 eV.", "Up to 11 eV, the mean ε₂, smoothed by 0.1 eV, has 7 peaks, of which the lowest in energy and the most prominent are 2.7 at 4.6 eV, 4.7 at 6.8 eV, 5.1 at 9.0 eV and 4.2 at 10.2 eV."]}, "run_times": {"this_property": ["HSE06 single point with band energies (12 atoms, 36 k-points, bands at 7 k-points): 10 s on 16 vCPUs (AMD EPYC 9R45).", "r²SCAN single point with independent-particle optics (12 atoms, 96 k-points, 48-point k-mesh for the optics, 98 bands, k·p interpolation between the k-points): 1.8 min on 4 vCPUs (Intel Xeon).", "r²SCAN single point with independent-particle optics (12 atoms, 96 k-points, 1 k-point for the optics, 31 empty bands): 63 s on 4 vCPUs (Intel Xeon).", "Together these used 14 vCPU-minutes."]}}